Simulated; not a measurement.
{"formula": "Hg3USe2Cl6", "space_group": "C2/m", "property": "magnetic ground state among collinear orders", "method": {"name": "r²SCAN+rVV10", "program": "dft", "known_error": "On compounds of Ce, Yb and the actinides in our tests, it told rightly whether a magnet has a net moment or is an antiferromagnet in 29 of 41, and gave moments to 30 of 43 that have no magnetic order. Its competing phases and elements may have used any of our builds. Put on one zero, their energies agreed within 0.13 meV per atom in nine of ten, but about one magnetic run in fifty ended in another state."}, "notes": ["The moments are spins alone, and a site's is that within a sphere whose radius is about 0.4 of its atom's shortest bond.", "The values with spin–orbit coupling rest on a further run, with no atom moved and the spins started along c. All the others leave it out. A small change in an actinide's spin doesn't show that the coupling matters little.", "A partly filled 5f shell has several states in r²SCAN, and a calculation can end in one that is up to 0.1 eV per atom above the lowest, with another gap and another ranking of the magnetic orders.", "The moments on uranium are the spins alone, without the orbital moment, which opposes the spin and is usually as large or larger. The real moments on uranium, and their order, may be quite different, or they may vanish.", "r²SCAN puts the filled 5f levels of uranium too high and the empty ones too low, so the real gap may be much wider than r²SCAN's, as it was by 1.5 to 2 eV in our tests of three dioxides.", "With spin–orbit coupling a gap in r²SCAN+rVV10 is usually too narrow, so it needn't be nearer the real one than the gap without."], "caution": "Some of these results are doubtful; see the notes after them.", "values": {"magnetic_order": "ferromagnetic", "kind_of_order_is_decided_in_this_method": false, "net_moment_μB_per_formula_unit": 2.0, "magnetisation_T": 0.068, "site_moments_μB": {"U": 1.87}, "with_spin_orbit": {"sizes_of_spin_moments_μB": {"U": 1.75}, "net_spin_moment_μB_per_formula_unit": 1.88}, "without_it_on_the_same_k_points": {"sizes_of_spin_moments_μB": {"U": 1.87}, "net_spin_moment_μB_per_formula_unit": 2.0}, "list_of_orders": [{"order": "parallel spins", "energy_meV_per_magnetic_atom": 0}, {"order": "spins opposed in all of the U–U pairs at 6.51 Å, none at 7.56 Å and none at 8.57 Å", "energy_meV_per_magnetic_atom": 0.0}, {"order": "spins opposed in none of the U–U pairs at 6.51 Å, none at 7.56 Å and all at 8.57 Å", "energy_meV_per_magnetic_atom": 0.0}, {"order": "spins opposed in all of the U–U pairs at 6.51 Å, none at 7.56 Å and all at 8.57 Å", "energy_meV_per_magnetic_atom": 1.3}]}, "structure": {"cell": {"a": 15.376, "b": 7.556, "c": 6.51, "beta": 114.54}, "sites": [["Hg", "2a", 0, 0, 0], ["Hg", "4e", 0.25, 0.25, 0], ["U", "2d", 0, 0.5, 0.5], ["Se", "4i", 0.1805, 0, 0.1453], ["Cl", "4i", 0.4047, 0, 0.0506], ["Cl", "8j", 0.1131, 0.2492, 0.4827]], "relaxed_in": "r²SCAN+rVV10", "starting_structure": "a calculated one from the Alexandria database"}, "ground_state": {"method": "r²SCAN+rVV10", "program": "dft", "energy_above_hull_meV_per_atom": 56}, "notes_on_the_results": {"notes": ["By their coarse meshes of k-points, the list's energies can be several meV off.", "The magnetic order is undecided, since the lowest states are too close to rank with confidence. One of them has opposed spins and no net moment, and the values are for another.", "This is the lowest state found from 12 collinear starts. The list's distances and energies, per U, are from rougher runs with fewer k-points, on the structure relaxed from parallel spins. With the full k-points, and relaxed only where that promised a gain, the best other state lies within 0.1 meV per U of it. The list leaves out further states, from +5.3 up."]}}